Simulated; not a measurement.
{"formula": "K3Mo10O30", "space_group": "C2/m", "property": "sound speeds, the Debye temperature, and rough estimates of the thermal conductivity", "method": {"name": "Christoffel's equation for sound, starting from the crystal as relaxed in rev-vdW-DF2", "program": "VASP 6.6.1", "run_in": "rev-vdW-DF2", "by_quantity": ["Debye temperature, longitudinal speed of sound, transverse speed of sound: rev-vdW-DF2, from the elastic constants"], "in_general": "The elastic constants, from strained cells in the ground state's own method, give the speeds and the Debye temperature. Cahill's model gives the conductivity of a glass, and Slack's formula a rough one for the crystal, with no scattering calculated and the anharmonicity guessed from Poisson's ratio. In our test on 51 measured crystals, with r²SCAN's elastic constants, Slack's was typically off by a factor of 2.6, either way. The ground state's own program gives the stresses. Our own scripts fit the elastic constants to them, and apply the published formulas."}, "caution": "Some of these results are doubtful; see the notes after them.", "structure": {"cell": {"a": 18.365, "b": 7.563, "c": 9.961, "beta": 118.11}, "sites": [["K", "2a", 0, 0, 0], ["K", "4i", 0.3148, 0, 0.7804], ["Mo", "4i", 0.2737, 0, 0.3266], ["Mo", "8j", 0.0798, 0.2452, 0.4568], ["Mo", "8j", 0.1379, 0.2507, 0.8462], ["O", "4e", 0.25, 0.25, 0], ["O", "4i", 0.0803, 0, 0.4877], ["O", "4i", 0.1415, 0, 0.8308], ["O", "4i", 0.1805, 0, 0.1643], ["O", "4i", 0.2505, 0, 0.4751], ["O", "4i", 0.3446, 0, 0.1889], ["O", "4i", 0.4128, 0, 0.5076], ["O", "8j", 0.0377, 0.253, 0.6466], ["O", "8j", 0.088, 0.2817, 0.9512], ["O", "8j", 0.1009, 0.2476, 0.3077], ["O", "8j", 0.1858, 0.2573, 0.6603]], "relaxed_in": "rev-vdW-DF2", "starting_structure": "a measured one from the Crystallography Open Database"}, "values": {"longitudinal_sound_speed_of_a_polycrystal_in_km/s": 4.85, "shear_sound_speed_of_a_polycrystal_in_km/s": 2.9, "Debye_mean_of_the_sound_speeds_in_km/s": 2.93, "highest_sound_speed_in_any_direction_in_km/s": 7.79, "lowest_sound_speed_in_any_direction_in_km/s": 2.06, "acoustic_impedance_of_a_polycrystal_in_MRayl": 20.5, "Debye_temperature_from_the_elastic_constants_in_K": 360, "least_lattice_thermal_conductivity_at_300_K_by_Cahill's_model_in_W/(m_K)": 0.91, "lattice_thermal_conductivity_at_300_K_by_Slack's_formula_in_W/(m_K)": null}, "notes_on_the_results": {"notes": ["Sound, from the elastic constants by VASP's rev-vdW-DF2: in a polycrystal 4.85 km/s lengthwise and 2.90 in shear, from a bulk modulus of 52.2 GPa, a shear modulus of 35.6 GPa and a density of 4.24 g/cm³. Its acoustic impedance is 20.5 MRayl.", "The three waves' speeds in km/s are 3.76, 2.66 and 2.54 along a; 7.79, 3.25 and 2.35 along b; 3.99, 2.57 and 2.54 along c. Over all directions they range from 2.06 to 7.79.", "Debye temperature: 360 K, from a mean speed of 2.93 km/s, which is over the single crystal's directions and weights the slowest waves most.", "Cahill's model gives 0.91 W/(m K) at 300 K for the conductivity that its lattice would have as a glass, which is roughly the least that it could have.", "In rev-vdW-DF2 it is a metal, whose electrons carry and scatter heat, so Slack's estimate is left out.", "A strain moves atoms by up to 0.12 Å, so a constant may depend on the strain's size."]}, "run_times": {"this_calculation": ["The learned potential PET-OMat, finite-difference Hessian to precondition DFT's relaxation, 9 runs (43 atoms): 13 to 28 s each on 4 vCPUs (AMD EPYC), summing to 3.5 min.", "VASP, rev-vdW-DF2 relaxation in a fixed cell for the elastic constants, 9 runs (43 atoms, 294 k-points): from 95 min (4 steps) to 7.2 h (8 steps) on 32 vCPUs, summing to 42 h.", "VASP, rev-vdW-DF2 single point for the elastic constants (43 atoms, 294 k-points): 50 min on 32 vCPUs (AMD EPYC).", "Together these used 1384 vCPU-hours."]}}